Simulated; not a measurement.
{"formula": "MnPd3Pt12", "space_group": "P4/mmm", "property": "orbital make-up of the electronic states", "method": {"name": "r²SCAN, with Löwdin's projections of the states", "program": "our DFT code", "known_error": "In our tests on 61 crystals, our DFT code and VASP agreed within 0.05 eV on a centre and 1 point on a share nine times in ten, but another choice of orbitals often changes a share by 10 to 60% of itself, and typically moves a centre by 0.1 eV, or by 0.3 for an early metal's d and 0.7 for a metal's p."}, "notes": ["Our DFT code projects the states on free atoms' orbitals, made orthogonal by Löwdin's method, and our own script averages over energy, so counts and shares are approximate.", "A shell's centre is the mean energy of the middle 80% of its filled states, over all its element's atoms, and its marks are the means around their 10% and 90% points. Its count includes its share of the bonds, so a formally empty shell has one too.", "Energies are from the Fermi level, and states are counted down to −12 eV. A shell may have gaps between its marks, so its centre is a mean and needn't be a level. Weight in a distant band can pull a mark far out, and the centre too.", "Densities of states are of both spins, and are converged to about 5%, except beside narrow peaks and in dips. Those at the Fermi level are averaged over about 0.1 eV, so beside a steep edge they take in its tail.", "The rest of the states lies in shells that aren't named, such as most elements' outer s, or in no orbital, as between the atoms. Most metals' empty p shells aren't projected on, so their neighbours' counts and shares take in part of that weight.", "These states are calculated without spin–orbit coupling, which would split Pt 5d.", "The remaining notes are on the crystal's structure and ground state.", "r²SCAN can give a metal moments that are too large, or that the real one lacks, and can choose the wrong order."], "caution": "The crystal's structure or ground state is in some doubt; see the notes after the results.", "structure": {"cell": {"a": 3.919, "c": 15.747}, "sites": [["Mn", "1a", 0, 0, 0], ["Pd", "1b", 0, 0, 0.5], ["Pd", "2g", 0, 0, 0.2502], ["Pt", "1c", 0.5, 0.5, 0], ["Pt", "1d", 0.5, 0.5, 0.5], ["Pt", "2h", 0.5, 0.5, 0.2486], ["Pt", "4i", 0, 0.5, 0.1226], ["Pt", "4i", 0, 0.5, 0.3752]], "relaxed_in": "r²SCAN", "starting_structure": "a calculated one from the Alexandria database"}, "values": {"filled_shells": {"Mn 3d": {"electrons_per_atom": 5.5, "centre_eV": -2.82, "lower_mark_eV": -5.2, "upper_mark_eV": -0.9}, "Pd 4d": {"electrons_per_atom": 9.2, "centre_eV": -2.82, "lower_mark_eV": -5.6, "upper_mark_eV": -0.5}, "Pt 5d": {"electrons_per_atom": 8.9, "centre_eV": -3.34, "lower_mark_eV": -5.9, "upper_mark_eV": -0.7}}, "states_at_the_fermi_level_per_eV_per_atom": 1.36, "mean_states_per_eV_per_atom_in_ranges_from_the_fermi_level": {"−1.5 to 0 eV": 1.34, "−0.3 to 0 eV": 1.49, "0 to 0.3 eV": 1.09, "0 to 1.5 eV": 0.52}, "shares_at_the_fermi_level_percent": {"Pt 5d": 73, "Pd 4d": 20, "Mn 3d": 1, "the rest": 5}, "states_at_the_fermi_level_per_eV_per_atom_of_its_element": {"Mn 3d": 0.19, "Pd 4d": 1.47, "Pt 5d": 1.33}}, "ground_state": {"method": "r²SCAN", "program": "our DFT code", "energy_above_hull_meV_per_atom": 0, "magnetic_order": "ferrimagnetic", "kind_of_order_is_decided_in_this_method": false}, "notes_on_the_results": {"notes": ["Within 1.5 eV of the Fermi level the density of states, per eV and atom and averaged over about 0.1 eV, is highest (1.49) at −0.15 eV. Within 1.5 eV of the Fermi level it is lowest (0.25) at +1.30 eV.", "The remaining notes are on the crystal's structure and ground state.", "The magnetic order is undecided, since the lowest states are too close to rank with confidence."]}, "run_times": {"this_property": ["Our DFT code, r²SCAN single point with density of states (32 atoms, 243 k-points, 867-point k-mesh for the density of states, spin-polarised): 7.2 min on 16 vCPUs (AMD EPYC)."]}}